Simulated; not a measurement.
{"formula": "Mg2TiO4", "space_group": "P4_122", "property": "point defect", "of": {"defect": "Ti on Mg's site", "site": ["Mg", "4a", 0, 0.2485, 0]}, "method": {"name": "HSE06 supercell at one k-point, with the atoms held where r²SCAN left them after a search in PBEsol, and corrected for its size", "program": "VASP 6.6.1, with our DFT code for the band gap and the permittivities, and pydefect 0.10.1 for the correction", "known_error": "This sort of defect wasn't checked systematically, but donors' levels deeper than 0.1 eV were 0.3 eV from measured ones on average, and anion vacancies' 0.5 eV."}, "notes": ["Where Ti has a partly filled d or f shell, its levels are less sure, since its structures and spins are r²SCAN's, and a hybrid too can misplace such a shell.", "Each charge's spin was chosen in PBEsol, at a k-point that splits degenerate levels, so a higher one may be the true one. Only the nearest neighbours are listed, so longer bonds may be left out.", "In such a compound of Ti, HSE06's gap may be too wide as well as too narrow, and the levels' depths err with it.", "The remaining notes are on the crystal's structure and ground state.", "In a wide-gap oxide of Ti, V, Nb, Ta, Mo or W, the gap in r²SCAN is typically 0 to 15% below the measured edge of absorption, by our tests."], "caution": "Some of these results are doubtful; see the notes after them.", "structure": {"cell": {"a": 5.978, "c": 8.396}, "sites": [["Mg", "4a", 0, 0.2485, 0], ["Mg", "4c", 0.2521, 0.2521, 0.375], ["Ti", "4b", 0.5, 0.2365, 0], ["O", "8d", 0.0266, 0.2627, 0.7523], ["O", "8d", 0.2607, 0.4831, 0.9834]], "relaxed_in": "r²SCAN", "starting_structure": "a calculated one from the Materials Cloud three-dimensional crystals database, as copied in the data set Massive Atomic Diversity"}, "values": {"host_band_gap_eV": 5.23, "stable_charges": [2, 1, -1], "further_charges_may_be_stable": true, "transition_levels": [{"charges": "+2/+1", "above_valence_band_eV": 3.69, "below_conduction_band_eV": 1.54}, {"charges": "+1/-1", "above_valence_band_eV": 4.39, "below_conduction_band_eV": 0.85}]}, "ground_state": {"method": "r²SCAN", "program": "our DFT code", "energy_above_hull_meV_per_atom": 5, "magnetic_order": "none"}, "notes_on_the_results": {"notes": ["Charges from +2 to −2 were calculated, in a supercell of 112 atoms whose images lie 11.9 Å apart. There, at one mean-value k-point, away from Γ, VASP relaxed 20 defect structures with PBEsol, and then, with r²SCAN, the best at each charge that the defect held. A relaxation stops, often at its first step in the second functional, once it is predicted to gain under 4 meV more in the first or 8 meV in the second, and that gain is counted. One that runs out of steps may have up to 50 meV left. The size correction (after Kumagai and Oba) uses a static permittivity of 13.0 to 18.7 by axis. Of two sites it is on the one that is lowest at a charge of +2, by 0.07 eV in PBEsol. Its other charges were started only there, and on another site its levels may differ.", "VASP then ran HSE06 on four of the defect's structures and on the perfect cell, with the atoms held. Those are the states that were stable in r²SCAN or might become so, and the hybrid hasn't tested any other charge. The valence-band top is the perfect cell's highest level, moved by r²SCAN's step from its k-point to the true top, and the gap of 5.2 eV is HSE06's by our DFT code.", "As the Fermi level rises through the gap, the defect's charge goes from +2 to +1, then −1. (+2/+1) lies 3.69 eV above the valence-band top and 1.54 eV below the conduction-band bottom. (+1/−1) lies 4.39 eV above the valence-band top and 0.85 eV below the conduction-band bottom. It takes more than one electron at once, but there the charge 0 lies 0.10 eV higher, so near that a negative U isn't shown.", "Counting from the valence-band top, the study from r²SCAN's energies, in the same gap, has (+2/+1) at 3.79 eV; (+1/0) at 4.26 eV; (0/−1) at 4.56 eV.", "At a charge of +2, it has 6 O at 1.95 to 2.01 Å, where Mg had 6 O at 2.06 to 2.10 Å. At a charge of +1, with one unpaired electron and 81% of the atoms' spin on one Ti, it has 6 O at 2.00 to 2.06 Å, where Mg had 6 O at 2.06 to 2.10 Å. At a charge of −1, with three unpaired electrons and 84% of the atoms' spin on three Ti, it has 6 O at 2.02 to 2.07 Å, where Mg had 6 O at 2.06 to 2.10 Å.", "At a charge of −1, HSE06 leaves a force of 0.7 eV/Å, net of any in the perfect cell, on an atom, so that state might gain up to some tenths of an eV by relaxing."]}, "run_times": {"this_property": ["Our DFT code, r²SCAN single point (28 atoms, 36 k-points): 13 s on 4 vCPUs (AMD EPYC).", "Our DFT code, HSE06 single point (28 atoms, 32 k-points): 52 s on 16 vCPUs (AMD EPYC).", "Our DFT code, r²SCAN single point with band energies (28 atoms, 64 k-points, bands at 4 k-points): 22 s on 4 vCPUs (AMD EPYC).", "Our DFT code, r²SCAN DFPT Γ-point phonons, permittivity and Born charges with their ground state (28 atoms, 36 k-points, further k-points of its own for the field's response): 76 s on 16 vCPUs (AMD EPYC).", "pydefect, finite-size charge corrections, 21 runs: 2 to 3 s each on 4 vCPUs, summing to 48 s.", "Its runs, timed or not, include those on the perfect crystal, and the semilocal search for the defect's structures."]}}